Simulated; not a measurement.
{"formula": "Ba2Ag3BiSb4", "space_group": "P-4m2", "property": "band gap", "method": {"name": "HSE06, without phonons or spin–orbit coupling, but for the values that name the coupling", "program": "dft", "known_error": "In our tests HSE06 closed several narrow gaps, of up to 0.3 eV, and an optical one of 0.75 eV. A zero can also be false where the real crystal has a lower symmetry."}, "values": {"band_gap_eV": 0.0, "band_gap_with_spin_orbit_eV": 0.0}, "structure": {"cell": {"a": 5.137, "c": 11.127}, "sites": [["Ba", "2g", 0, 0.5, 0.267], ["Ag", "1a", 0, 0, 0], ["Ag", "2g", 0, 0.5, 0.6117], ["Bi", "1b", 0.5, 0.5, 0], ["Sb", "1c", 0.5, 0.5, 0.5], ["Sb", "1d", 0, 0, 0.5], ["Sb", "2g", 0, 0.5, 0.8591]], "relaxed_in": "r²SCAN+rVV10", "starting_structure": "a calculated one from the Alexandria database"}, "ground_state": {"method": "r²SCAN+rVV10", "program": "dft", "energy_above_hull_meV_per_atom": 94, "band_gap_eV": 0.0, "band_gap_with_spin_orbit_eV": 0.0, "magnetic_order": "none"}, "notes_on_the_results": {"notes": ["When HSE06 is made self-consistent with spin–orbit coupling, there is still no gap."]}, "run_times": {"this_property": ["HSE06 single point with band energies (10 atoms, 64 k-points, bands at 3 k-points): 50 s on 16 vCPUs (Intel Xeon).", "r²SCAN+SOC single point with band energies (10 atoms, 100 k-points, with a search for the band edges over many further k-points): 41 s on 16 vCPUs (Intel Xeon).", "HSE06+SOC single point (10 atoms, 64 k-points): 3.8 min on 16 vCPUs (Intel Xeon).", "r²SCAN single point, 2 runs (10 atoms): 9 s (32 k-points) and 29 s (294 k-points) on 4 vCPUs (Intel Xeon).", "r²SCAN single point with band energies (10 atoms, 144 k-points, bands at 91 k-points): 21 s on 16 vCPUs (Intel Xeon).", "Together these used 93 vCPU-minutes."]}}